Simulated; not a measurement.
{"formula": "V2Mo2Al", "space_group": "C2/m", "property": "Bader charges", "method": {"name": "r²SCAN, with Bader's analysis of the density", "program": "our DFT code", "known_error": "In our tests on over 100 crystals, our DFT code's and VASP's mean charges of an element differed by 0.01 e in the median, and by about 0.3 e at most, in perchlorates, where our DFT code's match a calculation with all the electrons."}, "notes": ["Sites are numbered by element in the order of the structure's list, and are given only where an element's atoms differ by 0.05 e or more.", "A Bader charge is not an oxidation state: in a salt it's usually smaller, and in an alloy it also counts how the atoms share the space.", "Our own script averages the atoms' charges, and gives any maximum of the density on a bond between two like atoms of a non-metal or metalloid to those atoms.", "Electrons between the atoms, as in an electride, count as an atom's unless the density has a maximum there."], "caution": "The crystal's structure or ground state is in some doubt; see the notes after the results.", "values": {"mean_charges_e": {"V": 0.51, "Mo": -0.8, "Al": 0.59}, "charges_of_unlike_sites_e": {"V1": 0.58, "V2": 0.44}, "mean_basin_volumes_Å3": {"V": 11.8, "Mo": 18.9, "Al": 11.2}}, "structure": {"cell": {"a": 9.177, "b": 4.339, "c": 7.617, "beta": 106.61}, "sites": [["V", "4i", 0.0617, 0, 0.3492], ["V", "4i", 0.1424, 0, 0.0439], ["Mo", "4i", 0.3565, 0, 0.4521], ["Mo", "4i", 0.4386, 0, 0.144], ["Al", "4i", 0.2506, 0, 0.7528]], "relaxed_in": "r²SCAN", "starting_structure": "a calculated one from the Alexandria database"}, "ground_state": {"method": "r²SCAN", "program": "our DFT code", "energy_above_hull_meV_per_atom": 85, "magnetic_order": "antiferromagnetic", "kind_of_order_is_decided_in_this_method": false}, "notes_on_the_results": {"notes": ["The remaining notes are on the crystal's structure and ground state.", "The magnetic order is undecided, since the lowest states are too close to rank with confidence. DFT often gives a metal weak moments that the real one lacks, so this one's may not be real."]}, "run_times": {"this_property": ["Our DFT code, r²SCAN single point with Bader charges (10 atoms, 576 k-points, spin-polarised): 2.5 min on 16 vCPUs (AMD EPYC)."]}}